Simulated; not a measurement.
{"formula": "C16H28CoN10O10", "space_group": "P-1", "property": "Bader charges", "method": {"name": "r²SCAN+rVV10, with Bader's analysis of the density", "program": "our DFT code", "known_error": "In our tests on over 100 crystals, our DFT code's and VASP's mean charges of an element differed by 0.01 e in the median, and by about 0.3 e at most, in perchlorates, where our DFT code's match a calculation with all the electrons."}, "notes": ["Sites are numbered by element in the order of the structure's list, and are given only where an element's atoms differ by 0.05 e or more.", "A Bader charge is not an oxidation state: in a salt it's usually smaller, and in an alloy it also counts how the atoms share the space.", "Our own script averages the atoms' charges, and gives any maximum of the density on a bond between two like atoms of a non-metal or metalloid to those atoms.", "The remaining notes are on the crystal's structure and ground state.", "Without a U, the gap in r²SCAN+rVV10 of a compound with moments on an open d shell can be several times too narrow.", "r²SCAN+rVV10 can choose the wrong magnetic order, or give one to a crystal that really has none."], "caution": "The crystal's structure or ground state is in some doubt; see the notes after the results.", "structure": {"cell": {"a": 7.48, "b": 8.971, "c": 9.062, "alpha": 95.72, "beta": 107.04, "gamma": 95.85}, "sites": [["Co", "1a", 0, 0, 0], ["C", "2i", 0.0702, 0.8582, 0.3107], ["C", "2i", 0.1411, 0.7916, 0.5823], ["C", "2i", 0.246, 0.0735, 0.3506], ["C", "2i", 0.2566, 0.6649, 0.5982], ["C", "2i", 0.2755, 0.0234, 0.4924], ["C", "2i", 0.4016, 0.6377, 0.7224], ["C", "2i", 0.435, 0.3138, 0.8609], ["C", "2i", 0.4512, 0.6012, 0.228], ["O", "2i", 0.0098, 0.5441, 0.8179], ["O", "2i", 0.1108, 0.2268, 0.057], ["O", "2i", 0.247, 0.9578, 0.9468], ["O", "2i", 0.3083, 0.3762, 0.8972], ["O", "2i", 0.4776, 0.1861, 0.892], ["N", "2i", 0.1173, 0.9696, 0.2377], ["N", "2i", 0.1629, 0.8866, 0.465], ["N", "2i", 0.2128, 0.5412, 0.4886], ["N", "2i", 0.3209, 0.4396, 0.5381], ["N", "2i", 0.4365, 0.498, 0.6796], ["H", "2i", 0.0294, 0.2421, 0.7421], ["H", "2i", -0.0078, 0.7447, 0.55], ["H", "2i", 0.0497, 0.3052, 0.1015], ["H", "2i", 0.0577, 0.4894, 0.2933], ["H", "2i", 0.1291, 0.5038, 0.8415], ["H", "2i", 0.1804, 0.2776, 0.9951], ["H", "2i", 0.1755, 0.8633, 0.6939], ["H", "2i", 0.3042, 0.1781, 0.3232], ["H", "2i", 0.3313, 0.9016, 0.0178], ["H", "2i", 0.3264, 0.0468, 0.9333], ["H", "2i", 0.364, 0.0701, 0.6081], ["H", "2i", 0.3242, 0.5355, 0.1455], ["H", "2i", 0.4088, 0.6806, 0.306], ["H", "2i", 0.4765, 0.703, 0.834]], "relaxed_in": "r²SCAN+rVV10", "starting_structure": "a measured one from the Crystallography Open Database"}, "values": {"mean_charges_e": {"Co": 1.44, "C": 0.65, "O": -1.28, "N": -0.86, "H": 0.34}, "charges_of_unlike_sites_e": {"C1": 1.04, "C2": 0.36, "C3": 0.44, "C4": 0.49, "C5": 0.35, "C6": 0.42, "C7": 1.77, "C8": 0.34, "N1": -1.3, "N2": -1.33, "N3": -0.69, "N4": -0.1, "N5": -0.86, "H1": 0.14, "H2": 0.09, "H3": 0.66, "H4": 0.62, "H5": 0.62, "H6": 0.63, "H7": 0.12, "H8": 0.11, "H9": 0.64, "H10": 0.63, "H11": 0.12, "H12": 0.12, "H13": 0.09, "H14": 0.16}, "mean_basin_volumes_Å3": {"Co": 9.3, "C": 9.0, "O": 17.6, "N": 12.3, "H": 4.1}}, "ground_state": {"method": "r²SCAN+rVV10", "program": "our DFT code", "energy_above_hull_meV_per_atom": 192, "magnetic_order": "ferromagnetic", "kind_of_order_is_decided_in_this_method": false}, "notes_on_the_results": {"notes": ["The remaining notes are on the crystal's structure and ground state.", "Its volume ends 7% smaller than in the measured structure from which it began. The calculation leaves out thermal and zero-point expansion.", "The magnetic order is undecided, since the lowest states are too close to rank with confidence. The spins lie 7.5 Å or more apart and hardly couple, so they would be paramagnetic at all but the lowest temperatures."]}, "run_times": {"this_property": ["Our DFT code, r²SCAN+rVV10 single point with Bader charges (65 atoms, 72 k-points, spin-polarised): 5.4 min on 16 vCPUs (Intel Xeon)."]}}